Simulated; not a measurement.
{"formula": "Sr2InSbP", "space_group": "P2_1/m", "property": "optical response and colour of a metal", "method": {"name": "r²SCAN+rVV10", "program": "dft", "known_error": "In our tests on 21 metals, its reflectance near 633 nm missed the measured one by 4 percentage points in the median, but by 19 to 28 in copper, TiN and AuAl₂, and in an earlier test by 38 in VN."}, "notes": ["The spectrum is that of independent particles, without local fields or spin–orbit coupling. The free electrons' damping isn't calculated, but taken as 0.1 eV. The transitions between bands are smeared by 0.1 eV, and their lifetimes, which would smooth peaks and dips, are left out.", "A reflectance is a flat surface's at normal incidence, and the colour is that of its mirror reflection in daylight. They and ε are means over polarisations. The film is free-standing and has that mean ε, and the sunlight is AM1.5G. The sphere is far smaller than the wavelength, and a value for a range is a mean over photon energy.", "The lowest plasmon is taken as the first energy at which ε₁ rises through zero with an ε₂ under 2, or under 5 if that zero is sharp. The strongest peak of energy loss can lie far higher. Over 8 eV ε₁ often grazes zero, so the plasmon can be many eV wide, and another zero could have counted. Its energy hasn't been tested against measurement."], "structure": {"cell": {"a": 8.001, "b": 4.403, "c": 9.678, "beta": 107.35}, "sites": [["Sr", "2e", 0.1932, 0.25, 0.462], ["Sr", "2e", 0.1947, 0.25, 0.8958], ["In", "2e", 0.4942, 0.25, 0.2982], ["Sb", "2e", 0.7389, 0.25, 0.8195], ["P", "2e", 0.8127, 0.25, 0.3175]], "relaxed_in": "r²SCAN+rVV10", "starting_structure": "a calculated one from the Alexandria database"}, "values": {"unscreened_plasma_energy_of_free_electrons_eV": 1.92, "least_unscreened_plasma_energy_over_polarisations_eV": 1.53, "polarisation_of_plasmon_and_onset": "in the direction in which the crystal conducts best", "lowest_plasmon_eV": 11.8, "interband_onset_eV": null, "reflectance_percent": {"450 nm": 36, "550 nm": 30, "633 nm": 33, "650 nm": 33}, "permittivity_at_633_nm": {"ε1": 9.0, "ε2": 8.6}, "interband_ε2": {"0.5 eV": 4.1, "0.75 eV": 3.0, "1 eV": 2.8, "1.25 eV": 4.0, "1.5 eV": 6.6, "2 eV": 8.7, "3 eV": 11, "5 eV": 7.2}, "colour_CIELAB": {"L*": 63, "a*": 6, "b*": -6, "C*": 8}, "sunlight_absorbed_by_an_opaque_piece_percent": 68, "daylight_through_a_10_nm_film_percent": 47, "width_of_hyperbolic_range_eV": 0.0, "absorption_of_a_small_sphere_in_water_um2_per_um3": {"400 to 700 nm": 10, "700 to 1350 nm": 3.9}, "mean_interband_ε2_from_800_to_2500_nm": 3.8}, "ground_state": {"method": "r²SCAN+rVV10", "program": "dft", "energy_above_hull_meV_per_atom": 121, "magnetic_order": "none"}, "notes_on_the_results": {"notes": ["The free electrons' plasma energy is 1.92 eV (2.2 at 38° from a, 2.0 along b and 1.5 at 21° from c). The plasmon is given for light polarised in the direction in which the crystal conducts best. That polarisation's ε₁ first rises through zero at 0.64 eV, but with an ε₂ of 5.2 that is too damped to count as a plasmon. The lowest zero that is sharp, or has little loss, is the plasmon at 11.80 eV.", "Up to 8 eV, the mean ε₂ of the transitions between bands has local peaks of 8.7 at 2.0 eV and 12 at 3.3 eV. For light polarised in the direction in which the crystal conducts best, the ε₂ of the transitions between bands is already over 1 at 0.3 eV, the lowest energy that is looked at, so no onset is given. A clear window, in which it stays under 1 just above the plasmon, is looked for only where the plasmon lies under 5 eV.", "At 633 nm, by axis, ε is 6.0 + 4.1i along c, 9.9 + 12i along b and 11 + 9.9i perpendicular to the bc plane. Depending on the polarisation, the reflectance runs from 23 to 39%, a contrast of 16 points.", "Between 0.5 and 5 eV, a small sphere of it in water absorbs with its most prominent peak at 0.55 eV, where its cross-section for each volume is 8.6 μm² per μm³ and ε is −1.7 + 4.3i for the polarisation that absorbs most. By 5 eV that cross-section has risen further, to 61. The sphere's plasmon needs ε₁ near −3.5 and a small ε₂.", "From 4.01 eV to 5.81 eV, ε₁ is negative for one polarisation and positive for another, and that is the widest of several such stretches. But to count as hyperbolic it has to be larger in size than ε₂ in both, and no such range is 0.05 eV wide. Within that stretch it comes nearest at 4.60 eV, where ε is −4.3 + 9.5i nearly perpendicular to the bc plane and 3.6 + 7.8i at 6° from c."]}, "run_times": {"this_property": ["r²SCAN+rVV10 single point with independent-particle optics (10 atoms, 168 k-points, 84-point k-mesh for the optics, 161 bands, k·p interpolation between the k-points): 33 s on 16 vCPUs (AMD EPYC)."]}}